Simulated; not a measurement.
{"formula": "B2O3", "space_group": "Cmc2_1", "property": "Seebeck coefficient against doping and temperature", "of": {"carriers": "electrons"}, "method": {"name": "Boltzmann equation at a constant relaxation time, on HSE06's bands with spin–orbit coupling, as our own script fitted them to its levels and r²SCAN's", "program": "The DFT code and BoltzTraP2 26.3.1", "known_error": "In our only tests with gaps over 1 eV in r²SCAN, on three oxides and TiCoSb, whose gaps reach 2.2 eV, it fell short of all 14 measured coefficients, typically by a third."}, "notes": ["BoltzTraP2 interpolated the bands from 380 k-points that symmetry leaves distinct, and misses further points near the edges by about 1 meV.", "Each mass is that of one parabolic band with as many electrons and the same conductivity or Seebeck coefficient.", "The values without an axis are for grains of all orientations side by side.", "While one sign of carrier conducts, the coefficient depends on how the relaxation time changes with energy, and not on its length. The second set of values has scattering in proportion to the density of states, which in doped crystals missed measurements by more, nearly always falling short, and sometimes had the wrong sign.", "Doping only moves the Fermi level in the static crystal's bands, which is crude at 10²¹ per cm³. Phonon drag and polarons are left out, and whether the crystal can be so doped or so heated isn't calculated.", "The remaining notes are on the crystal's structure and ground state.", "The measured crystal that matches it was made under high pressure, and may be only metastable at normal pressure.", "A real form can lie above another if it is made at high pressure or temperature. DFT can also misrank two forms, as r²SCAN puts rutile above anatase, and hcp Co above bcc.", "The gap in r²SCAN is typically 20 to 30% too narrow, by our tests."], "caution": "The crystal's structure or ground state is in some doubt; see the notes after the results.", "structure": {"cell": {"a": 7.809, "b": 4.617, "c": 4.132}, "sites": [["B", "8b", 0.1651, 0.1591, 0], ["O", "4a", 0, 0.2453, 0.9325], ["O", "8b", 0.2091, 0.1304, 0.3505]], "relaxed_in": "r²SCAN", "starting_structure": "a measured one from the Crystallography Open Database"}, "values": {"net_doping_per_cm3": [1e+18, 1e+19, 1e+20, 1e+21], "seebeck_coefficient_microvolt_per_K": {"300 K": [-437, -244, -93, -73], "600 K": [-566, -371, -207, -132], "900 K": [-686, -490, -309, -181]}, "seebeck_coefficient_with_scattering_by_density_of_states_microvolt_per_K": {"300 K": [-384, -196, -50, 4], "600 K": [-475, -279, -99, 10], "900 K": [-545, -347, -159, -20]}, "seebeck_coefficient_by_axis_microvolt_per_K": {"a": {"300 K": [-436, -244, -95, -83], "600 K": [-578, -383, -224, -140], "900 K": [-699, -503, -320, -178]}, "b": {"300 K": [-436, -243, -91, -70], "600 K": [-559, -364, -199, -126], "900 K": [-675, -478, -298, -172]}, "c": {"300 K": [-438, -245, -93, -69], "600 K": [-564, -370, -204, -131], "900 K": [-687, -491, -311, -189]}}, "conductivity_over_relaxation_time_1e18_per_ohm_m_s": {"300 K": [0.044, 0.44, 4.2, 30], "600 K": [0.04, 0.4, 3.8, 29], "900 K": [0.033, 0.33, 3.2, 26]}, "conductivity_over_relaxation_time_by_axis_1e18_per_ohm_m_s": {"a": {"300 K": [0.029, 0.29, 2.8, 25], "600 K": [0.028, 0.27, 2.6, 24], "900 K": [0.024, 0.24, 2.4, 21]}, "b": {"300 K": [0.046, 0.45, 4.3, 27], "600 K": [0.04, 0.4, 3.7, 26], "900 K": [0.032, 0.32, 3.0, 23]}, "c": {"300 K": [0.058, 0.58, 5.6, 38], "600 K": [0.053, 0.53, 5.0, 36], "900 K": [0.044, 0.43, 4.2, 34]}}, "fermi_level_above_the_conduction_band_bottom_eV": {"300 K": [-0.07, 0.0, 0.11, 0.3], "600 K": [-0.19, -0.07, 0.07, 0.27], "900 K": [-0.37, -0.19, 0.0, 0.23]}, "conductivity_mass_in_electron_masses": {"300 K": [0.63, 0.64, 0.67, 0.93], "600 K": [0.7, 0.7, 0.75, 0.99], "900 K": [0.85, 0.85, 0.89, 1.1]}, "seebeck_mass_in_electron_masses": {"300 K": [0.64, 0.65, 0.71, 2.5], "600 K": [0.88, 0.89, 1.1, 2.6], "900 K": [1.5, 1.5, 1.7, 2.7]}, "highest_power_factor_over_relaxation_time_1e10_W_per_m_K2_s": {"300 K": 16, "600 K": 50, "900 K": 86}, "doping_at_that_power_factor_per_cm3": {"300 K": 1e+21, "600 K": 1e+21, "900 K": 1e+21}, "seebeck_coefficient_at_that_power_factor_microvolt_per_K": {"300 K": -73, "600 K": -132, "900 K": -181}, "with_a_coefficient_of_at_least_100_microvolt_per_K": {"highest_power_factor_over_relaxation_time_1e10_W_per_m_K2_s": {"300 K": 3.6}, "doping_at_that_power_factor_per_cm3": {"300 K": 8e+19}, "seebeck_coefficient_at_that_power_factor_microvolt_per_K": {"300 K": -101}}, "gap_of_these_bands_eV": 10.63}, "ground_state": {"method": "r²SCAN", "program": "dft", "energy_above_hull_meV_per_atom": 11, "magnetic_order": "none"}, "notes_on_the_results": {"notes": ["The bands are r²SCAN's, corrected by a fit to HSE06's own levels at 67 k-points. Near the edges the fit misses a point that is left out of it by about 4 meV, on average.", "The bands have a gap of 10.63 eV, against a gap of 9.36 eV in r²SCAN with spin–orbit coupling.", "Within 0.3 eV of their bottom, the conduction bands have minima at Γ (one valley) and at a point near k = (0.01, 0.64, 0.22) (4 valleys, 0.22 eV higher). Here k is in the reciprocal axes of the conventional cell. Near the valence band's top the fit misses one of HSE06's own levels by 26 meV. Valleys with a barrier of under 15 meV between them count as one.", "The highest power factor is sought among the dopings of 10¹⁷ to 10²¹ per cm³ that give the coefficient the carriers' own sign, and leave the Fermi level within 0.5 eV of the gap. At 300, 600 and 900 K it is still rising at one of those limits. At 300 K its coefficient is under 100 μV/K in size, so the carriers' own conduction of heat would leave a poor thermoelectric.", "The remaining notes are on the crystal's structure and ground state.", "The crystal lies 11 meV per atom above another structure of this formula, a measured one (COD 1510796) in space group P3_121."]}, "run_times": {"this_property": ["r²SCAN+SOC single point with band energies, 4 runs (10 atoms, 120 k-points): from 7 s (bands at 44 k-points) to 17 s (bands at 223 k-points) on 16 vCPUs (AMD EPYC), summing to 43 s.", "r²SCAN+SOC single point with band energies (10 atoms, 120 k-points, bands at 19 k-points): 15 s on 4 vCPUs (AMD EPYC).", "Gaussian-process model of a hybrid's correction to the bands, 3 runs: 2 to 4 s each on 4 vCPUs (AMD EPYC), summing to 9 s.", "HSE06+SOC single point with band energies, 2 runs (10 atoms, 64 k-points, light settings): 27 s (bands at 20 k-points) and 39 s (bands at 28 k-points) on 16 vCPUs (AMD EPYC).", "BoltzTraP2, band interpolation and Boltzmann transport (10 atoms, 16 bands, 380 irreducible k-points): 12 s on 4 vCPUs (AMD EPYC).", "BoltzTraP2, band interpolation and search for valleys (10 atoms, 16 bands, 380 irreducible k-points): 5 s on 4 vCPUs (AMD EPYC).", "Together these used 32 vCPU-minutes."]}}